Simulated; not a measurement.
{"formula": "CuInSe2", "space_group": "I-42d", "property": "sound speeds, the Debye temperature, and rough estimates of the thermal conductivity", "method": {"name": "Christoffel's equation for sound, starting from the crystal as relaxed in optB88-vdW", "program": "VASP 6.6.1", "run_in": "optB88-vdW", "by_quantity": ["Debye temperature, longitudinal speed of sound, transverse speed of sound: optB88-vdW, from the elastic constants"], "in_general": "The elastic constants, from strained cells in the ground state's own method, give the speeds and the Debye temperature. Cahill's model gives the conductivity of a glass, and Slack's formula a rough one for the crystal, with no scattering calculated and the anharmonicity guessed from Poisson's ratio. In our test on 51 measured crystals, with r²SCAN's elastic constants, Slack's was typically off by a factor of 2.6, either way. The ground state's own program gives the stresses. Our own scripts fit the elastic constants to them, and apply the published formulas."}, "values": {"longitudinal_sound_speed_of_a_polycrystal_in_km/s": 3.86, "shear_sound_speed_of_a_polycrystal_in_km/s": 1.91, "Debye_mean_of_the_sound_speeds_in_km/s": 2.12, "highest_sound_speed_in_any_direction_in_km/s": 4.12, "lowest_sound_speed_in_any_direction_in_km/s": 1.45, "acoustic_impedance_of_a_polycrystal_in_MRayl": 21.2, "Debye_temperature_from_the_elastic_constants_in_K": 215, "least_lattice_thermal_conductivity_at_300_K_by_Cahill's_model_in_W/(m_K)": 0.47, "lattice_thermal_conductivity_at_300_K_by_Slack's_formula_in_W/(m_K)": null}, "structure": {"cell": {"a": 5.862, "c": 11.804}, "sites": [["Cu", "4a", 0, 0, 0], ["In", "4b", 0, 0, 0.5], ["Se", "8d", 0.2185, 0.25, 0.125]], "relaxed_in": "optB88-vdW", "starting_structure": "a measured one from the Crystallography Open Database"}, "notes_on_the_results": {"notes": ["Sound, from the elastic constants by VASP's optB88-vdW: in a polycrystal 3.86 km/s lengthwise and 1.91 in shear, from a bulk modulus of 55.1 GPa, a shear modulus of 20.1 GPa and a density of 5.51 g/cm³. Its acoustic impedance is 21.2 MRayl.", "The three waves' speeds in km/s are 3.58, 2.29 and 2.28 along a; 3.60, 2.28 and 2.28 along c. Over all directions they range from 1.45 to 4.12.", "Debye temperature: 215 K, from a mean speed of 2.12 km/s, which is over the single crystal's directions and weights the slowest waves most.", "Cahill's model gives 0.47 W/(m K) at 300 K for the conductivity that its lattice would have as a glass, which is roughly the least that it could have.", "In optB88-vdW it is a metal, whose electrons carry and scatter heat, so Slack's estimate is left out."]}, "run_times": {"this_calculation": ["The learned potential PET-OMat, finite-difference Hessian to precondition DFT's relaxation, 4 runs (8 atoms): 10 to 16 s each on 4 vCPUs (AMD EPYC), summing to 57 s.", "VASP, optB88-vdW relaxation in a fixed cell for the elastic constants, 4 runs (8 atoms, 12×12×12 k-mesh): from 9.7 min (2 steps) to 46 min (3 steps) on 16 vCPUs, summing to 1.7 h.", "Together these used 27 vCPU-hours."]}}